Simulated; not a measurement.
{"formula": "BaAgAu2In", "space_group": "I-4m2", "property": "orbital make-up of the electronic states", "method": {"name": "r²SCAN, with Löwdin's projections of the states", "program": "our DFT code", "known_error": "In our tests on 61 crystals, our DFT code and VASP agreed within 0.05 eV on a centre and 1 point on a share nine times in ten, but another choice of orbitals often changes a share by 10 to 60% of itself, and typically moves a centre by 0.1 eV, or by 0.3 for an early metal's d and 0.7 for a metal's p."}, "notes": ["Our DFT code projects the states on free atoms' orbitals, made orthogonal by Löwdin's method, and our own script averages over energy, so counts and shares are approximate.", "A shell's centre is the mean energy of the middle 80% of its filled states, over all its element's atoms, and its marks are the means around their 10% and 90% points. Its count includes its share of the bonds, so a formally empty shell has one too.", "Energies are from the Fermi level, and states are counted down to −12 eV, or −17 for Ba 5p, In 5s and In 5p. A shell may have gaps between its marks, so its centre is a mean and needn't be a level. Weight in a distant band can pull a mark far out, and the centre too.", "Densities of states are of both spins, and are converged to about 5%, except beside narrow peaks and in dips. Those at the Fermi level are averaged over about 0.1 eV, so beside a steep edge they take in its tail.", "The rest of the states lies in shells that aren't named, such as most elements' outer s, or in no orbital, as between the atoms. Most metals' empty p shells aren't projected on, so their neighbours' counts and shares take in part of that weight.", "The empty d shell of Ba is projected on for the shares, and not for the counts.", "The d shell of Ba is wide enough to take in part of the neighbours' states, so its weight at the Fermi level can be too high.", "These states are calculated without spin–orbit coupling, which would split Au 5d, Ba 5p and In 5p."], "values": {"filled_shells": {"Ba 5p": {"electrons_per_atom": 6.0, "centre_eV": -13.72, "lower_mark_eV": -13.9, "upper_mark_eV": -13.4}, "Ag 4d": {"electrons_per_atom": 9.9, "centre_eV": -4.66, "lower_mark_eV": -5.6, "upper_mark_eV": -3.3}, "Au 5d": {"electrons_per_atom": 9.7, "centre_eV": -4.53, "lower_mark_eV": -5.6, "upper_mark_eV": -3.3}, "In 5s": {"electrons_per_atom": 1.6, "centre_eV": -5.26, "lower_mark_eV": -7.7, "upper_mark_eV": -1.2}, "In 5p": {"electrons_per_atom": 2.4, "centre_eV": -2.88, "lower_mark_eV": -6.0, "upper_mark_eV": -0.3}}, "states_at_the_fermi_level_per_eV_per_atom": 0.35, "mean_states_per_eV_per_atom_in_ranges_from_the_fermi_level": {"−1.5 to 0 eV": 0.34, "−0.3 to 0 eV": 0.38, "0 to 0.3 eV": 0.34, "0 to 1.5 eV": 0.47}, "shares_at_the_fermi_level_percent": {"In 5p": 37, "Ba 5d": 21, "Au 5d": 8, "In 5s": 5, "Ag 4d": 2, "the rest": 26}, "states_at_the_fermi_level_per_eV_per_atom_of_its_element": {"Ba 5d": 0.37, "Ag 4d": 0.033, "Au 5d": 0.07, "In 5s": 0.086, "In 5p": 0.65}}, "structure": {"cell": {"a": 4.46, "c": 12.666}, "sites": [["Ba", "2a", 0, 0, 0], ["Ag", "2c", 0, 0.5, 0.25], ["Au", "4e", 0, 0, 0.3893], ["In", "2d", 0, 0.5, 0.75]], "relaxed_in": "r²SCAN", "starting_structure": "a calculated one from the Alexandria database"}, "ground_state": {"method": "r²SCAN", "program": "our DFT code", "energy_above_hull_meV_per_atom": 28, "magnetic_order": "none"}, "notes_on_the_results": {"notes": ["Within 1.5 eV of the Fermi level the density of states, per eV and atom and averaged over about 0.1 eV, is highest (0.65) at +0.85 eV. Within 1.5 eV of the Fermi level it is lowest (0.17) at −1.35 eV."]}, "run_times": {"this_property": ["Our DFT code, r²SCAN single point with density of states, 2 runs (5 atoms, 9×9×9 k-mesh, 16×16×16 k-mesh for the density of states): 19 to 24 s each on 16 vCPUs (AMD EPYC).", "Of these, the runs added for the analysis of the shells (methods run: r²SCAN) used 5.1 vCPU-minutes.", "Of these, the runs added for the analysis of the Fermi level (methods run: r²SCAN) used 6.4 vCPU-minutes.", "A calculation may also rest on runs that weren't added for it."]}}